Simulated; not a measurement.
{"formula": "YCuMgTe3", "space_group": "P2_1/m", "property": "Seebeck coefficient against doping and temperature", "of": {"carriers": "holes"}, "method": {"name": "Boltzmann equation at a constant relaxation time, on r²SCAN's bands with spin–orbit coupling and without rVV10", "program": "The DFT code and BoltzTraP2 26.3.1", "known_error": "In our tests on 18 doped crystals with gaps under 1 eV in r²SCAN, it missed 76 measured coefficients by 24 μV/K in the median, and nine in ten by under 100. Our checks add no k-points between the lines that a note describes, so a value can occasionally be off by several times what they show, above all where many bands cross near an edge, as in a supercell."}, "notes": ["The undoped values hang on the gap, and the coefficient above all on the assumption that electrons and holes have the same relaxation time. At 300 K they hold only for a perfect crystal, since a real one's defects can outnumber so few carriers.", "Each mass is that of one parabolic band with as many holes and the same conductivity or Seebeck coefficient. Those are of the holes alone, and count the undoped crystal's own among them. The Seebeck mass is null where no such band was found.", "While one sign of carrier conducts, the coefficient depends on how the relaxation time changes with energy, and not on its length. The second set of values has scattering in proportion to the density of states, which in doped crystals missed measurements by more, nearly always falling short, and sometimes had the wrong sign.", "The highest power factor is sought among the dopings of 10¹⁷ to 10²¹ per cm³ that give the coefficient the carriers' own sign, and leave the Fermi level within 0.5 eV of the gap.", "Doping only moves the Fermi level in the static crystal's bands, which is crude at 10²¹ per cm³. Phonon drag and polarons are left out, and whether the crystal can be so doped or so heated isn't calculated.", "The remaining notes are on the crystal's structure and ground state.", "r²SCAN+rVV10 puts Cu's and Ag's filled d levels too high, so such a compound's gap is typically 0.6 to 1.1 eV too narrow, and can close."], "caution": "Some of these results are doubtful; see the notes after them.", "values": {"net_doping_per_cm3": [1e+18, 1e+19, 1e+20, 1e+21], "seebeck_coefficient_microvolt_per_K": {"300 K": [430, 240, 95, -1], "600 K": [473, 338, 160, 19], "900 K": [64, 331, 201, 47]}, "seebeck_coefficient_with_scattering_by_density_of_states_microvolt_per_K": {"300 K": [366, 178, 41, -29], "600 K": [379, 267, 98, -21], "900 K": [-49, 243, 141, -8]}, "seebeck_coefficient_by_axis_microvolt_per_K": {"best conducting": {"300 K": [433, 243, 99, -7], "600 K": [505, 344, 166, 5], "900 K": [204, 359, 204, 28]}, "second": {"300 K": [413, 222, 82, 102], "600 K": [232, 309, 131, 162], "900 K": [-326, 96, 180, 178]}, "third": {"300 K": [423, 231, 65, 72], "600 K": [447, 302, 117, 107], "900 K": [74, 314, 186, 130]}}, "conductivity_over_relaxation_time_1e18_per_ohm_m_s": {"300 K": [0.073, 0.72, 6.2, 27], "600 K": [0.067, 0.61, 5.5, 27], "900 K": [0.27, 0.57, 4.7, 25]}, "conductivity_over_relaxation_time_by_axis_1e18_per_ohm_m_s": {"best conducting": {"300 K": [0.18, 1.8, 16, 76], "600 K": [0.17, 1.5, 14, 71], "900 K": [0.55, 1.4, 12, 65]}, "second": {"300 K": [0.022, 0.21, 1.6, 3.0], "600 K": [0.02, 0.15, 1.2, 4.9], "900 K": [0.2, 0.16, 0.97, 6.4]}, "third": {"300 K": [0.019, 0.18, 1.4, 2.4], "600 K": [0.015, 0.13, 1.0, 3.5], "900 K": [0.049, 0.11, 0.8, 4.2]}}, "undoped_seebeck_coefficient_microvolt_per_K": {"300 K": -30, "600 K": -18, "900 K": -22}, "undoped_seebeck_coefficient_with_scattering_by_density_of_states_microvolt_per_K": {"300 K": -177, "600 K": -150, "900 K": -116}, "undoped_seebeck_coefficient_by_axis_microvolt_per_K": {"best conducting": {"300 K": 280, "600 K": 183, "900 K": 128}, "second": {"300 K": -749, "600 K": -458, "900 K": -356}, "third": {"300 K": 253, "600 K": 44, "900 K": -8}}, "undoped_conductivity_over_relaxation_time_1e18_per_ohm_m_s": {"300 K": 6.6e-05, "600 K": 0.028, "900 K": 0.26}, "undoped_conductivity_over_relaxation_time_by_axis_1e18_per_ohm_m_s": {"best conducting": {"300 K": 0.00012, "600 K": 0.053, "900 K": 0.51}, "second": {"300 K": 5.9e-05, "600 K": 0.025, "900 K": 0.23}, "third": {"300 K": 1.4e-05, "600 K": 0.0055, "900 K": 0.048}}, "undoped_carriers_of_each_sign_per_cm3": {"300 K": 430000000000000.0, "600 K": 2.1e+17, "900 K": 2.4e+18}, "fermi_level_below_the_valence_band_top_eV": {"300 K": [-0.06, 0.0, 0.11, 0.4], "600 K": [-0.19, -0.07, 0.08, 0.38], "900 K": [-0.26, -0.16, 0.03, 0.36]}, "conductivity_mass_in_electron_masses": {"300 K": [0.38, 0.39, 0.45, 1.0], "600 K": [0.46, 0.46, 0.51, 1.1], "900 K": [0.55, 0.55, 0.6, 1.1]}, "seebeck_mass_in_electron_masses": {"300 K": [0.61, 0.62, 0.73, null], "600 K": [0.69, 0.69, 0.73, 0.32], "900 K": [0.7, 0.7, 0.7, 0.52]}, "highest_power_factor_over_relaxation_time_1e10_W_per_m_K2_s": {"300 K": 5.6, "600 K": 14, "900 K": 20}, "doping_at_that_power_factor_per_cm3": {"300 K": 7e+19, "600 K": 1e+20, "900 K": 1e+20}, "seebeck_coefficient_at_that_power_factor_microvolt_per_K": {"300 K": 113, "600 K": 153, "900 K": 172}, "gap_of_these_bands_eV": 0.52}, "structure": {"cell": {"a": 8.207, "b": 4.079, "c": 9.642, "beta": 100.1}, "sites": [["Y", "2e", 0.1862, 0.25, 0.2743], ["Cu", "2e", 0.063, 0.25, 0.5702], ["Mg", "2e", 0.6619, 0.25, 0.1592], ["Te", "2e", 0.0822, 0.25, 0.8454], ["Te", "2e", 0.5947, 0.25, 0.8518], ["Te", "2e", 0.7399, 0.25, 0.4745]], "relaxed_in": "r²SCAN+rVV10", "starting_structure": "a calculated one from the Alexandria database"}, "ground_state": {"method": "r²SCAN+rVV10", "program": "dft", "energy_above_hull_meV_per_atom": 28, "magnetic_order": "none"}, "notes_on_the_results": {"notes": ["The undoped crystal's own electrons and holes change the coefficient by 10 μV/K or more up to 10¹⁸ per cm³ at 600 K and up to 10¹⁹ at 900 K, and the second set's often at heavier doping and lower temperature too. Those values hang on the gap, and on giving electrons and holes the same relaxation time. r²SCAN usually makes a gap too narrow. HSE06 gives these bands a gap of 0.88 eV.", "The bands have a gap of 0.52 eV, against a gap of 0.61 eV without spin–orbit coupling.", "Within 0.3 eV of their top, the valence bands have maxima at Γ (one valley).", "The sums count the calculated bands' states within 1.2 eV of the band edges, with BoltzTraP2's limit on the Fermi function's argument (fd._FD_XMAX) set to 60. For the second set, our script finds the mean squared velocity at each energy in bins of 0.005 meV, on up to eight randomly shifted k-meshes.", "BoltzTraP2 interpolated the bands from 890 k-points that symmetry leaves distinct, and misses further points near the edges by about 1 meV. The crystal's lattice planes lie up to 9.5 Å apart, so each k-point near a band edge was put on a line of 16 across the zone, at right angles to those planes. As a check, the sums were repeated with lines of half as many, and with a Fourier series that is smoother from one line to the next, each time with other random shifts. That changes the given tables of Seebeck coefficients and conductivities by 1% or less, with a coefficient's size taken as at least 86 μV/K and at most 500.", "The values without an axis are for grains of all orientations side by side. In so low a symmetry the axes are the conductivity's principal ones, which are found anew at each doping and temperature. It can conduct under 5% as well along the second and along the third as it does at best, so the coefficient there is of little use, and a few carriers of the other sign can set it."]}, "run_times": {"this_property": ["r²SCAN single point, 2 runs (12 atoms): 9 s (30 k-points) and 22 s (120 k-points) on 4 vCPUs (AMD EPYC).", "r²SCAN single point with band energies (12 atoms, 84 k-points, bands at 141 k-points): 22 s on 16 vCPUs (AMD EPYC).", "r²SCAN single point with band energies, 2 runs (12 atoms, 84 k-points): 16 s (bands at 10 k-points) and 22 s (bands at 21 k-points) on 4 vCPUs (AMD EPYC).", "r²SCAN+SOC single point with band energies, 4 runs (12 atoms, 60 k-points): from 30 s (bands at 39 k-points) to 56 s (bands at 98 k-points) on 16 vCPUs (Intel Xeon), summing to 3.1 min.", "r²SCAN+SOC single point with band energies, 3 runs (12 atoms, 60 k-points): from 3.0 min (bands at 214 k-points) to 15 min (bands at 215 k-points) on 16 vCPUs (Intel Xeon), summing to 21 min.", "BoltzTraP2, band interpolation and Boltzmann transport, 3 runs (12 atoms, 8 bands): from 23 s to 41 s (both of those: 890 irreducible k-points) on 4 vCPUs (AMD EPYC), summing to 95 s.", "BoltzTraP2, band interpolation and search for valleys (12 atoms, 8 bands, 252 irreducible k-points): 9 s on 4 vCPUs (AMD EPYC).", "Together these used 6.8 vCPU-hours."]}}